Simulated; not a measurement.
{"formula": "AgCuHgSiSe4", "space_group": "I-4", "property": "point defect", "of": {"defect": "Mn on Cu's site"}, "method": {"name": "r²SCAN supercell at one k-point, searched from several starting structures in PBEsol, corrected for its size, and set against HSE06's band edges", "program": "VASP 6.6.1, with our DFT code for the band edges and the permittivity, and pydefect 0.10.1 for the correction", "known_error": "Twenty-nine levels of Ti to Cu, nearly all in tetrahedral semiconductors, were 0.2 eV from measured ones on average, but both in gaps of over 3.5 eV were 0.8 too high; formation energies were 0.5 eV off for Schottky and Frenkel pairs, nearly all in halides, and a like calculation of neutral oxygen vacancies was 0.8 eV off."}, "notes": ["Charges from +4 to 0 were calculated, in a supercell of 48 atoms whose images lie 10.8 Å apart. There, at one mean-value k-point, away from Γ, VASP relaxed 26 defect structures with PBEsol, and then, with r²SCAN, the best at each charge that the defect held. A relaxation stops, often at its first step in the second functional, once it is predicted to gain under 4 meV more in the first or 8 meV in the second, and that gain is counted. One that runs out of steps may have up to 50 meV left. The size correction (after Kumagai and Oba) uses a static permittivity of 11.9 to 18.4 by axis, from our DFT code's perturbation theory with r²SCAN. That functional gives this crystal a direct gap of only 0.17 eV, so the permittivity is a rough one, from a coarse k-mesh that avoids the points of high symmetry.", "Where Mn has a partly filled d or f shell, its levels are less sure, since r²SCAN misplaces such a shell.", "Only the nearest neighbours are listed, so longer bonds may be left out.", "The remaining notes are on the crystal's structure and ground state.", "r²SCAN puts Cu's and Ag's filled d levels too high, so such a compound's gap is typically 0.6 to 1.1 eV too narrow, and can close."], "caution": "Some of these results are doubtful; see the notes after them.", "structure": {"cell": {"a": 5.864, "c": 11.209}, "sites": [["Ag", "2a", 0, 0, 0], ["Cu", "2b", 0, 0, 0.5], ["Hg", "2c", 0, 0.5, 0.25], ["Si", "2d", 0, 0.5, 0.75], ["Se", "8g", 0.2034, 0.2641, 0.6251]], "relaxed_in": "r²SCAN", "starting_structure": "a calculated one from the Open Quantum Materials Database"}, "values": {"host_band_gap_eV": 0.85, "stable_charges": [1, 0], "further_charges_may_be_stable": true, "transition_levels": [{"charges": "+1/0", "above_valence_band_eV": null, "below_conduction_band_eV": null}], "formation_energy_with_fermi_level_at_valence_band_top_eV": {"+1": -0.41, "0": null}, "formation_energy_with_fermi_level_in_mid_gap_eV": 0.02, "growth_for_these_energies": {"favours_the_defect": "most", "chemical_potentials_from_elements_at_0_K_eV": {"Mn": -1.34, "Cu": -0.09}, "in_equilibrium_with": ["the phases into which the crystal would decompose, in its place", "elemental Hg", "solid SiSe₂ from the Materials Project", "solid Ag₈SiSe₆ from Alexandria", "solid Hg₂SiSe₄ (structure by analogy)", "solid MnSe from the Materials Project"]}, "unpaired_electrons": {"+1": 5}}, "ground_state": {"method": "r²SCAN", "program": "our DFT code", "energy_above_hull_meV_per_atom": 8, "magnetic_order": "none"}, "notes_on_the_results": {"notes": ["Aligned by the mean electrostatic potential, HSE06's valence-band top lies 0.51 eV below r²SCAN's, and its conduction-band bottom 0.17 eV above r²SCAN's, whose gap is 0.17 eV with the supercell's settings. These values leave out spin–orbit coupling, which narrows the ground state's gap by 0.04 eV. Unless it is said below, a deep level stays put while those edges move, so its depth changes by that edge's shift.", "The level (+1/0) isn't given: a further electron may well be held like the one before it, but this method can't show how deeply. It isn't known whether the defect can turn negative.", "At a charge of +1, with five unpaired electrons and 96% of the atoms' spin on one Mn, it has 4 Se at 2.53 Å, where Cu had 4 Se at 2.41 Å.", "These energies put the crystal 8 meV per atom above its competing phases of other formulas, which is within the functional's error, so it is taken as level with them, which narrows the chemical potentials' range or fixes them.", "These further numbers aren't settled. By r²SCAN's own states, at +4, +3, +2, +1 and 0, (+1/0) lies 3.32 eV inside the conduction band. A level so far inside a band says little of the defect, since one of its two states is then far from the lowest at its charge.", "These numbers aren't settled, and are only for information. With the Fermi level at the valence-band top, the formation energy came out at 0.44 eV or less at a charge of 0. A bound isn't a run's energy, but that of the next charge with a weakly bound carrier added.", "With the Fermi level at the valence-band top, the formation energy is 2.83 eV at a charge of +4 and 1.96 eV at +2. By these runs those charges are never stable, and in a larger cell the defect may not keep them.", "Elemental Mn is taken as antiferromagnetic, body-centred cubic δ-Mn. That came out below α-Mn, the real form at room temperature, in the collinear magnetic orders that we calculated. With the Fermi level less than 0.41 eV above the valence-band top its energy is below zero, so it would form until it had pushed the Fermi level back."]}, "run_times": {"this_property": ["Our DFT code, r²SCAN single point (8 atoms, 4×4×4 k-mesh): 10 s on 4 vCPUs (AMD EPYC).", "Our DFT code, HSE06 single point with band energies, 2 runs (8 atoms, 75 k-points): 58 s (bands at 2 k-points) and 87 s (bands at 3 k-points) on 16 vCPUs (AMD EPYC).", "Our DFT code, HSE06 single point (8 atoms, 75 k-points): 43 s on 16 vCPUs (AMD EPYC).", "Our DFT code, r²SCAN single point with band energies (8 atoms, 5×5×5 k-mesh, bands at 4 k-points): 13 s on 4 vCPUs (AMD EPYC).", "Our DFT code, r²SCAN DFPT permittivity and Born charges with their ground state (8 atoms, 4×4×4 k-mesh): 3.9 min on 16 vCPUs (AMD EPYC).", "Our DFT code, r²SCAN DFPT Γ-point phonons with their ground state (8 atoms, 4×4×4 k-mesh): 9.1 min on 16 vCPUs (AMD EPYC).", "pydefect, finite-size charge corrections, 24 runs: 2 to 3 s each on 4 vCPUs, summing to 56 s.", "Its runs, timed or not, include those on the perfect crystal, and any on an element, but not those behind its hull of competing phases."]}}